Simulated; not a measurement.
{"material": "amorphous Si₅₉Mg₄₁ oxide", "nominal_atomic_percent": {"Mg": 15.83, "O": 61.39, "Si": 22.78}, "how_its_cells_were_made": "The learned potential PET-MAD-S 1.6 cooled 6 melts of about 101 atoms (starting temperature 3700 to 4000 K) at 80 to 88 K/ps, with its pressure corrected to DFT's, to 45% of their starting temperature, and then to 300 K in a few ps. VASP, in r²SCAN+rVV10 without spin, then relaxed each glass's atoms and volume at 0 K. Springs kept the hot anions from pairing. So fast a quench leaves more disorder than a real glass has, and the composition may really crystallise or unmix.", "cell": "Number 3 of 6. One cell's values scatter about the glass's.", "atoms_in_the_cell": {"Mg": 16, "O": 62, "Si": 23}, "structure": {"method": "A learned potential's quench, last relaxed in r²SCAN+rVV10 by our DFT code.", "cubic_cell_side_angstrom": 11.002, "positions_angstrom": {"Mg": [[0.09, 9.04, 6.54], [1.73, 9.64, 9.02], [5.77, 2.56, 8.64], [3.31, 0.66, 10.34], [6.97, 2.28, 3.95], [7.41, 0.68, 7.02], [7.56, 6.82, 0.42], [7.4, 9.83, 9.69], [7.63, 3.61, 1.14], [0.66, 0.62, 6.22], [3.01, 4.36, 3.61], [3.52, 2.54, 1.51], [4.2, 5.58, 7.22], [6.99, 9.96, 1.94], [7.1, 5.39, 3.79], [2.06, 7.07, 4.98]], "O": [[9.8, 4.15, 8.04], [5.67, 9.2, 3.0], [6.83, 1.86, 2.04], [0.32, 10.62, 7.98], [3.84, 4.71, 5.31], [5.29, 6.52, 8.46], [1.27, 3.13, 8.68], [8.22, 8.43, 1.37], [5.94, 9.16, 8.4], [0.05, 4.95, 10.14], [8.59, 10.69, 8.36], [7.39, 7.38, 7.12], [6.02, 7.28, 4.8], [10.01, 3.32, 0.97], [7.38, 7.78, 9.77], [3.49, 0.01, 4.25], [8.77, 10.19, 3.09], [5.2, 3.88, 7.27], [0.09, 7.39, 5.44], [10.24, 0.6, 10.2], [3.56, 8.4, 4.49], [10.15, 10.48, 5.43], [2.08, 1.74, 5.76], [10.64, 2.68, 3.48], [6.59, 5.61, 1.85], [2.67, 7.14, 9.42], [7.81, 0.8, 5.02], [6.89, 10.89, 0.24], [8.45, 6.77, 4.75], [10.54, 9.76, 1.16], [8.51, 5.16, 0.13], [7.64, 2.55, 7.57], [1.82, 5.98, 3.34], [4.22, 4.33, 1.97], [4.45, 9.9, 6.42], [9.31, 3.33, 5.62], [3.56, 10.28, 8.91], [10.72, 5.86, 1.47], [6.32, 3.96, 4.79], [4.61, 1.1, 0.75], [7.82, 9.27, 5.38], [4.68, 6.31, 0.18], [4.72, 2.08, 5.25], [1.62, 10.57, 10.74], [1.34, 3.89, 1.95], [4.48, 6.77, 2.8], [2.82, 6.94, 6.79], [3.21, 4.65, 9.66], [1.01, 5.55, 7.83], [0.45, 1.19, 1.54], [10.17, 7.89, 3.11], [5.77, 0.6, 8.01], [3.81, 2.15, 9.0], [2.32, 2.43, 10.99], [0.78, 8.16, 8.15], [1.79, 9.76, 5.87], [10.08, 1.65, 7.51], [8.31, 3.87, 3.21], [10.34, 5.26, 4.11], [6.58, 2.58, 10.6], [2.21, 6.09, 0.73], [2.97, 2.42, 3.35]], "Si": [[9.64, 3.79, 4.12], [8.72, 10.5, 4.72], [4.97, 5.71, 1.68], [7.39, 7.75, 5.58], [10.04, 4.86, 0.37], [3.23, 6.05, 10.47], [2.66, 3.09, 9.57], [1.26, 5.55, 1.9], [5.02, 3.64, 5.7], [0.18, 2.71, 1.95], [6.2, 1.35, 0.6], [9.11, 2.97, 7.19], [3.27, 9.83, 5.31], [0.24, 0.04, 0.39], [6.43, 7.57, 8.47], [10.07, 6.84, 4.36], [4.96, 8.01, 3.71], [4.83, 10.3, 7.94], [9.51, 9.01, 2.14], [1.79, 6.95, 8.03], [0.27, 4.4, 8.64], [10.03, 0.38, 8.59], [3.24, 1.57, 4.69]]}}, "density": {"method": "The volume that VASP's r²SCAN+rVV10 gave after the learned potential's quench.", "known_error": "It was 4% from the measured density (root mean square) in 45 oxide glasses and dense films.", "g_per_cm3": 2.53}, "thermal_conductivity": {"method": "Calculated by the harmonic theory of Allen and Feldman, in r²SCAN+rVV10 without spin, by our plane-wave PAW DFT code. That relaxed the cell's atoms again at its volume, to 0.003 eV/Å, and found its force constants by perturbation theory, at 500 eV and Γ. They were interpolated to 4×4×4 wavevectors, with the long-ranged forces of the Born charges. A mode's diffusivity sums its couplings to the others by the heat flux, and we gave that sum's delta function a Gaussian's standard deviation of 1.4 meV, which is four spacings of the lower half of the modes. The modes have Bose–Einstein statistics, and the structure is frozen at every temperature. Anharmonicity, the long free paths of sound waves, any electrons' heat and a film's interfaces are left out.", "known_error": "It usually reads low, and it failed its check on films. For about 55 bulk oxide glasses at room temperature, it gave a median 0.8 of the measured value, and 0.65 to 1.1 for eight in ten. About a quarter of those were measured as diffusivities, which we multiplied by our own heat capacities. For 19 oxide and nitride films the median was 0.8 too, but that range was 0.5 to 1.6, and it predicted the changes between one laboratory's films no better than assuming none. In–Zn and In–Ga–Zn oxides read 0.45 to 0.75, and no oxide of Hf or Zr could be checked. Other temperatures are nearly unchecked, and the cold values can be much lower still, as Si₃N₄'s was at 100 K.", "at_300_k_w_per_m_k": 1.0, "along_x_y_and_z_at_300_k_w_per_m_k": [0.94, 0.947, 1.13], "by_temperature_w_per_m_k": {"100 K": 0.484, "150 K": 0.692, "200 K": 0.834, "250 K": 0.933, "300 K": 1.0, "400 K": 1.1, "500 K": 1.16, "600 K": 1.19}}, "dielectric_response": {"method": "Perturbation theory in r²SCAN+rVV10 by our DFT code, on a shifted 2×2×2 mesh, with the ions' part from the harmonic modes at Γ. One soft mode can dominate that part in a cell.", "known_error": "These weren't themselves checked against measurements. In 356 oxide cells both constants were a median 2% above those of a method in VASP, whose static constant erred by about 25% against measured oxides. That one was 1.6 to 1.8 times too high for five of nine films with much La or Zr, and only 0.4 to 0.6 of the four highest measured constants, those of Nb₂O₅, SrTa₂O₆, LaLuO₃ and a bismuth borate.", "electronic_dielectric_constant": 2.38, "static_dielectric_constant": 6.53, "mean_born_charges_e": {"Mg": 2.0, "O": -1.66, "Si": 3.09}}, "run_times": ["r²SCAN+rVV10 relaxation, perturbation theory with a field and Allen–Feldman sums in our DFT code (101 atoms): 415 s on 16 vCPUs (AMD EPYC)."]}